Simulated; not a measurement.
{"formula": "Fe3Ni2Ir4", "space_group": "C2/m", "property": "Mössbauer parameters", "of": {"nucleus": "193Ir"}, "method": {"name": "r²SCAN", "program": "dft", "known_error": "These runs use the DFT code's usual PAW data, as the ground state did."}, "notes": ["The hyperfine field rests on the calculated magnetic order, leaves out its orbital and dipolar parts, which can be as large, and isn't given as a value. It has hardly been tested at this nucleus, and may be several times off.", "Spin–orbit coupling is left out, which can move the gradients at and beside Ir. In our tests it moved some heavy elements' by next to nothing, and Bi's in Bi₂Se₃ by over half.", "The gradients are those of the magnetic state, whose order, uneven filling of the orbitals or slight distortion can give a site a gradient or an asymmetry that the structure's symmetry forbids.", "Where the asymmetry is near 1, the signs and Vzz's axis say little.", "The remaining notes are on the crystal's structure and ground state.", "r²SCAN puts the magnetic metals Cr, Fe and Co too low in energy beside many of their compounds, so one that has been made can seem unstable, most of all where that element is among its competing phases.", "r²SCAN can give a metal moments that are too large, or that the real one lacks, and can choose the wrong order."], "caution": "Some of these results are doubtful; see the notes after them.", "structure": {"cell": {"a": 13.576, "b": 2.69, "c": 7, "beta": 115.26}, "sites": [["Fe", "2a", 0, 0, 0], ["Fe", "4i", 0.1464, 0, 0.671], ["Ni", "4i", 0.3308, 0, 0.0086], ["Ir", "4i", 0.1893, 0, 0.3239], ["Ir", "4i", 0.4809, 0, 0.6722]], "relaxed_in": "r²SCAN", "starting_structure": "a calculated one from the Alexandria database"}, "values": {"sites": {"Ir1": {"isomer_shift_mm_per_s": 0.55, "quadrupole_splitting_mm_per_s": 0.44, "Vzz_1e21_V_per_m2": 2.54, "asymmetry": 0.88, "Vzz_axis": "towards a neighbouring Fe", "contact_hyperfine_field_T": null}, "Ir2": {"isomer_shift_mm_per_s": 0.68, "quadrupole_splitting_mm_per_s": 1.45, "Vzz_1e21_V_per_m2": 8.47, "asymmetry": 0.84, "Vzz_axis": "at 14° to its shortest bond (to Ni)", "contact_hyperfine_field_T": null}}, "mean_isomer_shift_mm_per_s": 0.61}, "ground_state": {"method": "r²SCAN", "program": "dft", "energy_above_hull_meV_per_atom": 102, "magnetic_order": "antiferromagnetic"}, "notes_on_the_results": {"notes": ["The parameters are for atoms at rest. Velocities are for the γ ray of 73 keV. The splitting has the sign of eQVzz, for the ground level's tabulated quadrupole moment Q of +751 mb (Stone, IAEA, INDC(NDS)-0833, 2021). A site's number counts its element's sites in the structure's order.", "At Ir1, a coarser mesh of k-points changes the quadrupole splitting by 0.02 mm/s.", "At Ir1 the calculation gives a contact hyperfine field of size 49.9 T.", "At Ir2 the calculation gives a contact hyperfine field of size 38.7 T.", "By Löwdin's projections in the DFT code, Ir1's d orbitals hold 8.00 electrons, and dxy + dx²−y² − (dxz + dyz)/2 − dz² is −0.08, with z along the axis of Vzz; Ir2's d orbitals hold 8.04 electrons, and dxy + dx²−y² − (dxz + dyz)/2 − dz² is −0.03, with z along the axis of Vzz. These counts move charge from anions to cations, so they compare only between sites with like neighbours, and to about 0.03 electron. A positive imbalance makes Vzz more positive, but uneven p orbitals, which aren't counted, often outweigh it.", "The isomer shift is against Ir metal, from the density at the nucleus by a straight line that is fitted to the measured shifts of 7 sites. So few sites make the known error itself unsure, and five of them are complex ions, which we calculated in salts of our own choice."]}, "run_times": {"this_property": ["r²SCAN single point with electric field gradients (18 atoms, 900 k-points, spin-polarised): 7.2 min on 16 vCPUs (Intel Xeon).", "r²SCAN single point with electric field gradients on a coarser k-mesh as a check (18 atoms, 432 k-points, spin-polarised): 3.2 min on 16 vCPUs (Intel Xeon).", "r²SCAN single point (18 atoms, 432 k-points, spin-polarised): 2.0 min on 16 vCPUs (AMD EPYC).", "Together these used 3.3 vCPU-hours."]}}